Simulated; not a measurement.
{"formula": "Sc6CO3N2", "space_group": "C2/m", "property": "optical response and colour of a metal", "method": {"name": "r²SCAN", "program": "dft", "known_error": "In our tests on 21 metals, its reflectance near 633 nm missed the measured one by 4 percentage points in the median, but by 19 to 28 in copper, TiN and AuAl₂, and in an earlier test by 38 in VN."}, "notes": ["The spectrum is that of independent particles, without local fields or spin–orbit coupling. The free electrons' damping isn't calculated, but taken as 0.1 eV. The transitions between bands are smeared by 0.1 eV, and their lifetimes, which would smooth peaks and dips, are left out.", "A reflectance is a flat surface's at normal incidence, and the colour is that of its mirror reflection in daylight. They and ε are means over polarisations. The film is free-standing and has that mean ε, and the sunlight is AM1.5G. The sphere is far smaller than the wavelength, and a value for a range is a mean over photon energy. The dip is the lowest clear local minimum from 390 to 750 nm, and its place is only rough.", "The lowest plasmon is taken as the first energy at which ε₁ rises through zero with an ε₂ under 2, or under 5 if that zero is sharp. The strongest peak of energy loss can lie far higher."], "structure": {"cell": {"a": 5.509, "b": 9.544, "c": 5.518, "beta": 109.42}, "sites": [["Sc", "4i", 0.2533, 0, 0.7605], ["Sc", "8j", 0.2462, 0.1665, 0.2391], ["C", "2a", 0, 0, 0], ["O", "2d", 0, 0.5, 0.5], ["O", "4h", 0, 0.167, 0.5], ["N", "4g", 0, 0.3334, 0]], "relaxed_in": "r²SCAN", "starting_structure": "a calculated one from the Alexandria database"}, "values": {"unscreened_plasma_energy_of_free_electrons_eV": 5.06, "least_unscreened_plasma_energy_over_polarisations_eV": 4.78, "polarisation_of_plasmon_and_onset": "none, as they are those of the mean ε", "lowest_plasmon_eV": 1.97, "interband_onset_eV": null, "width_of_clear_window_above_plasmon_eV": 0.63, "reflectance_percent": {"450 nm": 19, "550 nm": 4, "633 nm": 28, "650 nm": 40}, "permittivity_at_633_nm": {"ε1": -0.07, "ε2": 0.99}, "dip_in_reflectance": {"wavelength_nm": 570, "reflectance_percent": 3}, "interband_ε2": {"0.5 eV": 1.3, "0.75 eV": 0.39, "1 eV": 0.24, "1.25 eV": 0.19, "1.5 eV": 0.46, "2 eV": 0.63, "3 eV": 3.8, "5 eV": 4.6}, "plasmonic_quality_−ε1/ε2_at_633_nm": 0.07, "colour_CIELAB": {"L*": 34, "a*": 36, "b*": -26, "C*": 45}, "sunlight_absorbed_by_an_opaque_piece_percent": 46, "daylight_through_a_10_nm_film_percent": 91, "width_of_hyperbolic_range_eV": 0.0, "absorption_of_a_small_sphere_in_water_um2_per_um3": {"400 to 700 nm": 11, "700 to 1350 nm": 36}, "mean_interband_ε2_from_800_to_2500_nm": 0.39}, "ground_state": {"method": "r²SCAN", "program": "dft", "energy_above_hull_meV_per_atom": 0, "magnetic_order": "none"}, "notes_on_the_results": {"notes": ["The free electrons' plasma energy is 5.06 eV (5.2 along a, 5.2 along b and 4.8 perpendicular to the ab plane). With the transitions between bands, the lowest plasmon lies at 1.97 eV, where the mean ε₁ rises through zero and ε₂, with the free electrons' part, is 0.98.", "Up to 8 eV, the mean ε₂ of the transitions between bands has local peaks of 0.69 at 1.8 eV and 4.0 at 3.3 eV. It is already over 1 at 0.3 eV, the lowest energy that is looked at, so no onset is given. But it falls under 1 higher up. Counting only energies below 5 eV, it stays there longest from 0.55 eV, and that stretch ends at 2.60 eV. It stays under 1 from the plasmon up to 2.60 eV, which is a clear window of 0.63 eV.", "At 633 nm, by axis, ε is −0.38 + 0.59i along b, −0.38 + 0.60i along a and 0.55 + 1.8i perpendicular to the ab plane. Depending on the polarisation, the reflectance runs from 13 to 36%, a contrast of 23 points.", "Between 0.5 and 5 eV, a small sphere of it in water absorbs with its most prominent peak at 1.66 eV, where its cross-section for each volume is 152 μm² per μm³ and ε is −3.5 + 0.85i for the polarisation that absorbs most. The sphere's plasmon needs ε₁ near −3.5 and a small ε₂.", "From 1.86 eV to 2.00 eV, ε₁ is negative for one polarisation and positive for another. But to count as hyperbolic it has to be larger in size than ε₂ in both, and no such range is 0.05 eV wide. Within that stretch it comes nearest at 1.97 eV, where ε is −0.28 + 0.58i along b and 0.60 + 1.8i perpendicular to the ab plane."]}, "run_times": {"this_property": ["r²SCAN single point with independent-particle optics (12 atoms, 8×8×8 k-mesh, 126 bands, k·p interpolation between the k-points): 55 s on 16 vCPUs (AMD EPYC)."]}}